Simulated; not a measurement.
{"formula": "LaSc5Rh4", "space_group": "P4/mmm", "property": "electric field gradients and quadrupole couplings", "method": {"name": "r²SCAN", "program": "dft", "known_error": "In our tests on 74 crystals, 83 quadrupole couplings of various elements lay typically 10% from the measured ones, and within 25% four times in five, though small ones can be far off."}, "caution": "Some of these results are doubtful; see the notes after them.", "values": {"sites": null}, "structure": {"cell": {"a": 3.226, "c": 18.471}, "sites": [["La", "1a", 0, 0, 0], ["Sc", "1d", 0.5, 0.5, 0.5], ["Sc", "2h", 0.5, 0.5, 0.154], ["Sc", "2h", 0.5, 0.5, 0.3262], ["Rh", "2g", 0, 0, 0.2369], ["Rh", "2g", 0, 0, 0.4129]], "relaxed_in": "r²SCAN", "starting_structure": "a calculated one from the Alexandria database"}, "ground_state": {"method": "r²SCAN", "program": "dft", "energy_above_hull_meV_per_atom": 31, "magnetic_order": "none"}, "notes_on_the_results": {"notes": ["The gradients are for atoms at rest. Vzz is the tensor's principal value of largest size, in 10²¹ V/m², and η its asymmetry. C_Q is the size of eQVzz/h, for ⁴⁵Sc, which has spin 7/2 and Q = −220 mb (Stone, IAEA, INDC(NDS)-0833, 2021). A site's number counts its element's sites in the structure's order. None is given as a value, since a gradient at Sc didn't settle.", "The gradient at Sc1 didn't settle, since its Vzz of about −0.07 changes by 0.06 on a coarser mesh of k-points.", "At Sc2, Vzz = −0.33 along c and η = 0, so ⁴⁵Sc has C_Q = 1.75 MHz and its highest NQR line at 0.374 MHz.", "At Sc3, Vzz = −0.170 along c and η = 0, so ⁴⁵Sc has C_Q = 0.902 MHz and its highest NQR line at 0.193 MHz. A coarser mesh of k-points changes it by 19%.", "Vzz at other sites: La −15.3, Rh1 −0.07, Rh2 −0.52.", "At another element's site that isn't called unsure, a coarser mesh of k-points may change the gradient by up to a quarter, or by 0.04 × 10²¹ V/m² where it is small."]}, "run_times": {"this_property": ["r²SCAN single point with electric field gradients (10 atoms, 1,944 k-points): 17 s on 16 vCPUs (AMD EPYC).", "r²SCAN single point with electric field gradients (10 atoms, 968 k-points): 28 s on 4 vCPUs (AMD EPYC).", "Together these used 6.4 vCPU-minutes."]}}